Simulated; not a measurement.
{"formula": "Sr2PdSn8", "space_group": "P4/mmm", "property": "Mössbauer parameters", "of": {"nucleus": "119Sn"}, "method": {"name": "r²SCAN", "program": "dft", "known_error": "In our tests its isomer shifts missed 27 measured ones by 0.12 mm/s on average, and its splittings were typically a quarter off, and too large for tin(II)."}, "notes": ["The parameters are for atoms at rest. Velocities are for the γ ray of 23.87 keV. The splitting has the sign of eQVzz, for the excited level's tabulated quadrupole moment Q of −132 mb (Stone, IAEA, INDC(NDS)-0833, 2021). A site's number counts its element's sites in the structure's order.", "The isomer shift is against CaSnO₃ or SnO₂, from the density at the nucleus by a straight line that is fitted to the measured shifts of 27 sites. How well it ranks similar crystals hasn't been tested.", "Spin–orbit coupling is left out, which can move the gradients at and beside Sn. In our tests it moved some heavy elements' by next to nothing, and Bi's in Bi₂Se₃ by over half.", "The remaining notes are on the crystal's structure and ground state.", "r²SCAN puts grey tin, the reference for Sn, about 0.1 eV per atom too far below white tin, the metal (against the real difference in Mehl et al., arXiv:2010.07168). So a metal's formation energy can be about 0.1 eV too high for each Sn atom, as our fit to measured intermetallics also finds, with a wide scatter. That changes its energy above the hull only where elemental Sn is a competing phase."], "values": {"sites": {"Sn1": {"isomer_shift_mm_per_s": 2.57, "quadrupole_splitting_mm_per_s": -1.16, "Vzz_1e21_V_per_m2": 13.9, "asymmetry": 0.19, "Vzz_axis": "at right angles to c"}, "Sn2": {"isomer_shift_mm_per_s": 2.67, "quadrupole_splitting_mm_per_s": -1.28, "Vzz_1e21_V_per_m2": 15.4, "asymmetry": 0, "Vzz_axis": "along c"}, "Sn3": {"isomer_shift_mm_per_s": 2.49, "quadrupole_splitting_mm_per_s": -1.01, "Vzz_1e21_V_per_m2": 12.1, "asymmetry": 0.1, "Vzz_axis": "at right angles to c"}}, "mean_isomer_shift_mm_per_s": 2.55}, "structure": {"cell": {"a": 4.836, "c": 12.653}, "sites": [["Sr", "2g", 0, 0, 0.3089], ["Pd", "1a", 0, 0, 0], ["Sn", "2e", 0, 0.5, 0.5], ["Sn", "2h", 0.5, 0.5, 0.3082], ["Sn", "4i", 0, 0.5, 0.1201]], "relaxed_in": "r²SCAN", "starting_structure": "a calculated one from the Alexandria database"}, "ground_state": {"method": "r²SCAN", "program": "dft", "energy_above_hull_meV_per_atom": 105, "magnetic_order": "none"}, "notes_on_the_results": {"notes": ["By Löwdin's projections, Sn1's valence shell holds 1.51 s and 2.46 p electrons, of which the p orbital along the axis of Vzz holds 0.71 electrons, and the two across it 0.88 each on average; Sn2's valence shell holds 1.53 s and 2.42 p electrons, of which the p orbital along the axis of Vzz holds 0.68 electrons, and the two across it 0.87 each on average; Sn3's valence shell holds 1.52 s and 2.47 p electrons, of which the p orbital along the axis of Vzz holds 0.74 electrons, and the two across it 0.87 each on average. These counts move charge from anions to cations, so they compare only between sites with like neighbours, and to about 0.03 electron. In our tests an imbalance of under 0.2 electron followed the gradient poorly. In a few test crystals an s electron was worth about +3.6 mm/s of shift, and a p electron −0.4."]}, "run_times": {"this_property": ["r²SCAN single point with electric field gradients (11 atoms, 845 k-points): 11 s on 16 vCPUs (AMD EPYC).", "r²SCAN single point with electric field gradients (11 atoms, 300 k-points): 24 s on 4 vCPUs (AMD EPYC).", "r²SCAN single point (11 atoms, 300 k-points): 34 s on 4 vCPUs (AMD EPYC).", "Together these used 6.8 vCPU-minutes."]}}